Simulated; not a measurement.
{"title": "Dissociative adsorption, on bare W(110): W(CO)₆ dissociates at its bond to CO", "sort": "dissociative adsorption", "process": "Steps of this sort occur in chemical vapour and atomic layer deposition. These molecules and this surface are one of many combinations that were calculated for comparison, and need not be a working process.", "equation": "W(CO)₆ → W(CO)₅* + CO*", "notation": "A star marks what is bound to the surface. CO is carbonyl.", "surface": "bare W(110)", "molecules": ["W(CO)₆, hexacarbonyltungsten"], "series": [{"series": "on several surfaces: W(CO)₆ dissociates at its bond to CO", "what_changes": "the surface", "here": "bare W(110)"}, {"series": "on bare W(110): M(CO)₆ dissociates at its bond to CO", "what_changes": "the central atom M", "here": "W"}, {"series": "on bare W(110): WL₆ dissociates at its bond to L", "what_changes": "the ligand L", "here": "CO"}, {"series": "on bare W(110): W(CO)₆ loses one CO after another, the first as it arrives from the gas", "what_changes": "the number of ligands already lost", "here": 0}], "method": {"slab": "The slab was cut from the bulk crystal, with 4 atomic layers. The lowest 2 are held at the bulk's places. The cell has r²SCAN+rVV10's own lattice constants. For this record DFT relaxed all but the 32 held atoms of the slab's 64 (W₆₄), in a periodic cell of 10.95 by 10.95 Å at 109° (1.13 nm²) that is 27.5 Å high.", "dft": "Plane-wave PAW DFT in our DFT code, with a cutoff of 540 eV (around which the plane waves fade out), a 3×3 mesh of k-points centred on Γ, Gaussian smearing of 0.2 eV and a dipole correction. Each gas is one molecule in a box, at the same cutoff. Structures were converged on r²SCAN+rVV10's own forces, to 0.03 eV/Å unless a doubt says otherwise, by our optimiser, in which a learned potential only chooses the next point. Each energy is then a single point with a search for lower electronic states, magnetic ones included. The values in rev-vdW-DF2 and RPBE are such single points on r²SCAN+rVV10's structures, and not those methods' own minima or saddles. RPBE has no dispersion term, so can put a state that dispersion binds, as it does a large adsorbed molecule, far too high.", "search": "Paths were searched with the potential PET-MAD (PET-MAD-S 1.6, learned from r²SCAN without spin), with D3(BJ) added. From 8 choices of reacting atoms it relaxed 224 poses with the bonds half made, tried to climb from 33 of them to saddles, and drove the bonds from 20 other starts, and found 20 paths, repeats included. The choices were of these sorts: over one W atom; with the molecule's W brought to a W atom bonded to ten W, and its C to a W atom bonded to ten W; with only the ligand brought to a W atom bonded to ten W. A second learned potential made 183 further searches for saddles and relaxed 200 poses of the adsorbed gas. The path that is given began as the second potential's proposal. 6 of the lowest paths were then tried in DFT. The record gives one that runs downhill from the gas if there is one, and otherwise the lowest, preferring those without side reactions. Each saddle has a negative curvature in DFT, and was followed down on both sides. A lower path, or another reaction altogether, may exist. Any barrier between the gas and the path's start wasn't searched for in DFT.", "zero_point_terms": "They are harmonic, from the vibrations of 14 atoms at and around the reacting bonds, with all the others held. Each is for r²SCAN+rVV10's own states, and needn't suit a method whose value is between others.", "warnings": "The optimiser's points go through the program's interface for dynamics, which can warn of a trajectory's energy whenever the search jumps to an unrelated structure. A real change of electronic state at a given structure shows against its single point, and is then listed as a doubt."}, "known_errors": ["This sort of step missed our check against measurements. Against 10 barriers from the gas to the dissociation of H₂, CH₄ and NH₃ on elemental metals, derived from experiments, r²SCAN+rVV10 was off by 0.34 eV on average (55% of their mean size), and too low in 9. Of 24 differences over 0.3 eV between those cases, r²SCAN+rVV10 had the right sign in 24, and was off by 0.26 eV (35%) on average. Most of the references are for a rigid face, where ours relaxes. That of H₂ on Ru is on the way in from the gas, where ours is a later saddle. No precursor was checked.", "In 97 random steps of this kind, searched with one potential, a second search with twice the tries found a path more than 0.1 eV lower, or one with no barrier, in 16, where barriers averaged 0.9 eV. Three slower ones hadn't ended, and neither search can find a mechanism that wasn't among its routes.", "On our structures, mostly of non-metals, VASP's single points repeated 133 of r²SCAN+rVV10's barriers to 0.008 eV on average (1% of their mean size), and 159 reaction energies to 0.012 eV (1%). A finer k-mesh moved such values by under 0.01 eV on average (under 1%), and by 0.17 eV at most.", "Energies are electronic ones, extrapolated to no smearing, with no zero-point, thermal or entropy terms and no spin–orbit coupling. They hold for this slab and coverage, and the slab's size wasn't varied for this case."], "doubts": ["Some of these results are doubtful; see the notes after them."], "reacting_bonds": {"site_and_mechanism": "over one W atom", "bonds_to_break": ["W65–C68"], "pairs_that_the_search_drew_together": ["W65–W52", "C68–W52"]}, "outcome": "One saddle was found on the path.", "values": [{"quantity": "barrier, for a later part of the step"}, {"quantity": "saddle's energy from the gas, for a later part of the step"}, {"quantity": "reverse barrier, for a part of the step"}, {"quantity": "reaction energy", "definition": "The energy of the path's end less that of the reactants apart. It's negative where the step releases energy. The product is the minimum in which this path ends, and may not be the lowest.", "eV": {"r²SCAN+rVV10": -5.96, "rev-vdW-DF2": -5.1, "RPBE": -2.57}, "agreement": "The slab's 2 methods with dispersion agree on the sign, and span 0.86 eV, or 14% of r²SCAN+rVV10's value. RPBE, without dispersion, has the same sign as r²SCAN+rVV10.", "zero_point_term_to_add_eV": {"r²SCAN+rVV10": -0.1}}, {"quantity": "reaction energy to the lowest product found", "definition": "The same equation's energy, to the lowest product of a separate search over sites and conformers, which a learned potential proposed and DFT relaxed. No path to that product was calculated. This case's series take this value. Its route or site, before it relaxed: over one W atom. In it C66 is bonded to O67, W51 and W63.", "eV": {"r²SCAN+rVV10": -6.31, "rev-vdW-DF2": -5.39, "RPBE": -2.64}, "agreement": "The slab's 2 methods with dispersion agree on the sign, and span 0.92 eV, or 15% of r²SCAN+rVV10's value. RPBE, without dispersion, has the same sign as r²SCAN+rVV10."}], "states": {"about": "All of these are r²SCAN+rVV10's, unless a key names another method. An atom's number is its place in the cell, and a bonded neighbour is any atom within about 1.3 times the sum of the covalent radii, which at a saddle can be a mere contact. Energies count from the surface before the step, with any arriving gas far away. An imaginary wavenumber is from DFT's curvature along a direction that the optimiser's model gave, so its size is a lower limit. Stiff vibrations are the harmonic ones above 1300 cm⁻¹, of the atoms around the reacting bonds alone. Where a molecule has no bound empty level, its LUMO is a state of its box. A d band's centre is taken from 10 eV below the Fermi level to 5 eV above. The dipole is the whole cell's, and is positive where its positive end is on top.", "in_order": [{"state": "the surface before the step", "is": "a minimum", "bonded_neighbours_Å": {"W52": "10 W at 2.68 to 3.16"}, "bader_charges_e": {"W52": -0.06}, "work_function_eV": 4.99, "d_band_centres_from_the_fermi_level_eV": {"W52": -0.2}, "dipole_e_Å": 0.06}, {"state": "the arriving gas", "is": "a molecule of WC₆O₆", "lengths_Å": {"W65–C68": 2.05}, "stiff_vibrations_per_cm": [2039, 2039, 2040, 2065, 2066, 2168], "bonded_neighbours_Å": {"W65": "C76 2.05, C68 2.05, C72 2.05, C70 2.05, C74 2.05, C66 2.05", "C68": "O69 1.14, W65 2.05"}, "bader_charges_e": {"W65": 1.63, "C68": 0.9}, "homo_lumo_gap_eV": {"r²SCAN+rVV10": 3.86}}, {"state": "the path's start", "is": "a minimum", "energy_eV": -5.54, "lengths_Å": {"W65–C68": 2.57, "W65–W52": 2.71, "C68–W52": 2.23}, "stiff_vibrations_per_cm": [1319, 2038, 2056, 2094], "bonded_neighbours_Å": {"W52": "C68 2.23, C66 2.27, 11 W at 2.68 to 3.34", "W65": "C74 2.00, C76 2.03, C72 2.03, C70 2.23, C66 2.31, C68 2.57, W52 2.71, W53 2.94, W56 3.06, W49 3.34", "C68": "O69 1.38, W49 2.02, W52 2.23, W64 2.29, W65 2.57"}, "bader_charges_e": {"W52": 0.53, "W65": 1.38, "C68": -0.37, "sum over the atoms from the gas": -3.46}, "work_function_eV": 5.11, "dipole_e_Å": -0.02, "other_bonds_since_the_reactants": "W49–W65, W49–C68, W51–C66, W51–O67, W52–C66, W53–W65, W53–C70, W55–O67 and 8 more formed"}, {"state": "the saddle", "is": "a saddle", "energy_eV": -5.3, "lengths_Å": {"W65–C68": 2.66, "W65–W52": 2.76, "C68–W52": 2.11}, "imaginary_wavenumber_per_cm": 91, "stiff_vibrations_per_cm": [2032, 2058, 2095], "bonded_neighbours_Å": {"W52": "C68 2.11, C66 2.30, 11 W at 2.68 to 3.31", "W65": "C74 2.00, C76 2.02, C72 2.04, C70 2.18, C66 2.26, C68 2.66, W52 2.76, W53 2.96, W56 3.01, W49 3.44", "C68": "O69 1.38, W52 2.11, W49 2.19, W64 2.22, W65 2.66"}, "bader_charges_e": {"W52": 0.58, "W65": 1.39, "C68": -0.38, "sum over the atoms from the gas": -3.49}, "work_function_eV": 5.09, "dipole_e_Å": -0.01, "other_bonds_since_the_reactants": "W49–W65, W49–C68, W49–O69, W51–C66, W51–O67, W52–C66, W53–W65, W53–C70 and 8 more formed"}, {"state": "the path's end", "is": "a minimum", "energy_eV": -5.96, "lengths_Å": {"W65–C68": 3.87, "W65–W52": 2.73, "C68–W52": 3.16}, "stiff_vibrations_per_cm": [1407, 2024, 2043, 2088], "bonded_neighbours_Å": {"W52": "C66 2.28, 11 W at 2.66 to 3.29", "W65": "C74 2.03, C76 2.04, C72 2.06, C70 2.12, C66 2.22, W52 2.73, W53 2.81, W56 2.87, W49 3.36", "C68": "O69 1.27, W64 1.95, W61 2.26, W49 2.39"}, "bader_charges_e": {"W52": 0.34, "W65": 1.27, "C68": 0.03, "sum over the atoms from the gas": -3.5}, "work_function_eV": 5.18, "dipole_e_Å": -0.06, "other_bonds_since_the_reactants": "W49–W65, W49–C68, W49–O69, W51–C66, W51–O67, W52–C66, W53–W65, W53–C70 and 9 more formed"}]}, "structures": {"about": "Positions in Å of the reacting groups and the atoms that hold them, with the vacuum along +z. The slab is periodic in its plane, so two bonded atoms may be printed a cell apart. The minima and saddles are r²SCAN+rVV10's.", "the path's start": "W49 3.75 5.24 12.66; W51 5.40 -0.04 12.67; W52 4.51 2.49 12.74; W53 6.39 5.25 12.63; W55 8.17 0.00 12.77; W56 7.34 2.66 12.64; W57 9.19 5.13 12.79; W61 0.92 5.11 12.77; W64 1.83 2.50 12.70; W65 5.59 3.63 14.95; C66 6.19 1.62 13.98; O67 6.55 0.35 14.39; C68 3.21 3.81 13.98; O69 1.90 3.71 14.42; C70 7.45 4.70 14.33; O71 8.57 5.01 14.84; C72 4.35 2.56 16.15; O73 3.66 1.94 16.82; C74 7.04 3.08 16.22; O75 7.88 2.77 16.92; C76 5.09 5.33 15.95; O77 4.82 6.29 16.51", "the saddle": "W49 3.73 5.19 12.70; W51 5.41 -0.04 12.67; W52 4.53 2.49 12.73; W53 6.37 5.24 12.64; W55 8.18 0.00 12.77; W56 7.36 2.65 12.64; W57 9.18 5.15 12.79; W61 0.92 5.15 12.73; W64 1.82 2.47 12.66; W65 5.71 3.55 14.98; C66 6.23 1.58 13.99; O67 6.58 0.31 14.39; C68 3.23 3.52 14.03; O69 2.44 4.61 14.31; C70 7.46 4.69 14.35; O71 8.60 5.06 14.81; C72 4.62 2.33 16.20; O73 4.06 1.60 16.87; C74 7.21 3.11 16.23; O75 8.09 2.87 16.91; C76 5.07 5.17 16.02; O77 4.71 6.07 16.63", "the path's end": "W49 3.69 5.11 12.79; W51 5.43 -0.02 12.67; W52 4.55 2.49 12.73; W53 6.36 5.24 12.66; W55 8.20 -0.01 12.76; W56 7.39 2.66 12.64; W57 9.15 5.20 12.76; W61 0.89 5.24 12.68; W64 1.85 2.56 12.69; W65 5.84 3.58 14.88; C66 6.20 1.58 14.00; O67 6.64 0.31 14.36; C68 2.07 3.91 14.08; O69 2.23 5.05 14.61; C70 7.69 4.40 14.23; O71 8.81 4.83 14.75; C72 4.24 2.77 15.87; O73 3.41 2.31 16.50; C74 7.01 2.94 16.40; O75 7.72 2.56 17.21; C76 5.36 5.34 15.79; O77 5.09 6.31 16.34"}, "notes_on_the_results": {"doubts": ["At the path's start W65–C68 parted already. No saddle was located for that, and one may lie higher.", "Another proposed path, which might be lower, came to nothing in DFT. It reacted in another way first.", "One of the potential's lowest adsorbed complexes reacted as DFT relaxed it, by this step or another, so there may be a way with no barrier, or a deeper well before the saddle."]}, "run_times": ["search for the step's paths with the learned potential PET-MAD and D3(BJ) (77 atoms): 2,615 s on 16 vCPUs (AMD EPYC).", "first guesses at the step's saddles with the learned potential PET-MAD and D3(BJ) (77 atoms): 166 s on 16 vCPUs (Intel Xeon).", "searches for saddles and their ends with a learned potential, and not DFT, 3 runs (77 atoms): 21 to 1,184 s each on one shared H100.", "turning groups about their bonds, with no energies: 2 s on 4 vCPUs (AMD EPYC).", "relaxations with a learned potential, and not DFT, 2 runs (77 atoms): 38 to 71 s each on one shared H100.", "checks of the proposed structures with the learned potential PET-MAD and D3(BJ), 2 runs (77 atoms): 13 to 243 s each on 8 vCPUs (AMD EPYC).", "r²SCAN+rVV10 relaxation in our DFT code, with the learned potential PET-MAD choosing the steps, 9 runs (64 to 77 atoms): 177 to 845 s each on 16 vCPUs (AMD EPYC, Intel Xeon).", "r²SCAN+rVV10 single point in our DFT code, with a search for lower electronic states, 12 runs (64 to 77 atoms): 793 to 1,024 s each on 16 vCPUs (AMD EPYC, Intel Xeon).", "r²SCAN+rVV10 relaxation of a molecule in our DFT code, with the learned potential PET-MAD choosing the steps, 2 runs (13 atoms): 105 to 215 s each on 8 vCPUs (AMD EPYC).", "r²SCAN+rVV10 single point of a molecule in our DFT code, with a search for lower electronic states (13 atoms): 50 s on 8 vCPUs (AMD EPYC).", "r²SCAN+rVV10 search for saddles and their ends in our DFT code, with the learned potential PET-MAD choosing the steps (77 atoms): 13,788 s on 16 vCPUs (AMD EPYC).", "search for the lowest product with the learned potential PET-MAD and D3(BJ) (77 atoms): 255 s on 16 vCPUs (AMD EPYC).", "rev-vdW-DF2 single point in our DFT code, with a search for lower electronic states, 2 runs (64 to 77 atoms): 393 to 525 s each on 16 vCPUs (AMD EPYC, Intel Xeon).", "RPBE single point in our DFT code, with a search for lower electronic states, 2 runs (64 to 77 atoms): 444 to 1,139 s each on 16 vCPUs (AMD EPYC, Intel Xeon).", "rev-vdW-DF2 single point of a molecule in our DFT code, with a search for lower electronic states (13 atoms): 41 s on 8 vCPUs (AMD EPYC).", "RPBE single point of a molecule in our DFT code, with a search for lower electronic states (13 atoms): 24 s on 8 vCPUs (AMD EPYC).", "rev-vdW-DF2 single points on 3 structures in our DFT code, with a search for lower electronic states (77 atoms): 1,233 s on 16 vCPUs (AMD EPYC).", "RPBE single points on 3 structures in our DFT code, with a search for lower electronic states (77 atoms): 1,663 s on 16 vCPUs (AMD EPYC).", "r²SCAN+rVV10 force constants by finite differences in our DFT code, 4 runs (64 to 77 atoms): 267 to 5,237 s each on 16 vCPUs (AMD EPYC, Intel Xeon).", "r²SCAN+rVV10 force constants by finite differences in our DFT code (13 atoms): 570 s on 8 vCPUs (AMD EPYC)."]}